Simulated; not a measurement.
{"formula": "KCr3F9", "space_group": "Amm2", "property": "band gap", "method": {"name": "HSE06, without phonons or spin–orbit coupling", "program": "dft", "known_error": "In our tests HSE06 and r²SCAN disagreed on which magnets are half-metals, as on Co₂MnSi and Co₂FeSi, and we have no test of one spin's gap against measurement."}, "notes": ["HSE06 exaggerates a metal's splitting of the spins, and can make a half-metal of one that really has no such gap, or no moments.", "The calculation keeps the crystal's symmetry, so it could miss a gap that needs orbitals or charges to order, or atoms to pair.", "The remaining notes are on the crystal's structure and ground state.", "r²SCAN+U can choose the wrong magnetic order, or give one to a crystal that really has none."], "caution": "The crystal's structure or ground state is in some doubt; see the notes after the results.", "structure": {"cell": {"a": 3.941, "b": 7.395, "c": 12.839}, "sites": [["K", "2a", 0, 0, 0], ["Cr", "2b", 0.5, 0, 0.4499], ["Cr", "4e", 0.5, 0.2488, 0.7008], ["F", "2a", 0, 0, 0.4518], ["F", "2b", 0.5, 0, 0.152], ["F", "2b", 0.5, 0, 0.7454], ["F", "4d", 0, 0.2434, 0.1954], ["F", "4e", 0.5, 0.1936, 0.3481], ["F", "4e", 0.5, 0.1979, 0.5512]], "relaxed_in": "r²SCAN+U (U = 1 eV on Cr)", "starting_structure": "a calculated one from the Alexandria database"}, "values": {"band_gap_eV": 0.0, "gap_of_one_spin_eV": 8.79, "sizes_of_the_largest_moments_within_atomic_spheres_μB": {"Cr": 2.72}}, "ground_state": {"method": "r²SCAN+U", "program": "dft", "energy_above_hull_meV_per_atom": 13, "band_gap_eV": 0.0, "magnetic_order": "ferromagnetic"}, "notes_on_the_results": {"notes": ["It is a half-metal in HSE06: the minority spin has a gap of 8.79 eV, with the Fermi level about 6.3 eV above the gap's lower edge.", "In r²SCAN+U it is a half-metal too.", "The remaining notes are on the crystal's structure and ground state.", "The crystal's relaxation began in space group P6/mmm with 13 atoms in the primitive cell, and didn't keep that symmetry.", "The lowest calculated mixture of competing phases rests on the fitted energy of Cr, with which that metal's compounds are usually off by 0.1 eV for each of its atoms, and seldom by over 0.3. Alloys and other metal-rich compounds of Cr are left out in r²SCAN+U, and one of them might lower the mixture.", "The ground state's Fermi level lies about 0.7 eV above a gap of about 1.5 eV, with 1 electron between them for every 13 atoms.", "The crystal comes out as a metal with its U, which suits insulators: a U favours moments, and an order of charges or orbitals that would open a gap can be missed."]}, "run_times": {"this_property": ["HSE06 single point with band energies, 2 runs (13 atoms, 105 k-points, bands at 10 k-points, spin-polarised): 86 s to 2.4 min each on 16 vCPUs.", "PBEsol+U single point, 2 runs (13 atoms, 16 k-points, spin-polarised): 4 to 9 s each on 4 vCPUs (Intel Xeon).", "PBEsol+U search for the lowest filling of the orbitals (13 atoms, 16 k-points, spin-polarised, light settings): 34 s on 4 vCPUs (Intel Xeon 6975P-C).", "Together these used 64 vCPU-minutes."]}}